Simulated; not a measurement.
{"formula": "Mn2Co2NiPtAl2", "space_group": "P-4m2", "property": "relaxed structure and formation energy", "method": {"name": "r²SCAN", "program": "dft", "known_error": "On magnetic metals in our tests, it missed measured formation enthalpies by 0.08 eV per atom and volumes by 2% on average. Its competing phases and elements may have used any of our builds. Put on one zero, their energies agreed within 0.13 meV per atom in nine of ten, but about one magnetic run in fifty ended in another state."}, "notes": ["A learned potential took the relaxation's first steps, and DFT finished it. No distortion of lower symmetry was looked for, except any that an order of spins or orbitals brings, so the crystal may be unstable against one.", "The values with spin–orbit coupling rest on a further run, with no atom moved and the spins started along c. All the others leave it out.", "The hull is built from a list of measured and predicted phases of these elements, in the same method. Most of those were relaxed by a learned potential and then loosely by DFT, which in a few left the potential's cell as it was.", "In our tests the cohesive energies of 22 transition metals missed by 0.4 eV per atom on average, and a compound carries its elements' errors in proportion.", "The states at the Fermi level are averaged over about 0.1 eV.", "A label such as Co1 counts that element's sites, in the structure's order.", "Our list of phases has no other structure of this formula, so none was compared.", "r²SCAN puts the magnetic metals Cr, Fe and Co too low in energy beside many of their compounds, so one that has been made can seem unstable, most of all where that element is among its competing phases. In our tests, the formation energies of CoSb, Co₂P, Zr₂Co, HfCo₂, FeGe, FeSi and Cr₃Si lay about 0.1 to 0.2 eV per atom above measured ones, but those of Pt's alloys with Cr or Fe (CrPt₃, FePt, FePt₃ and Fe₃Pt) lay about as far below.", "r²SCAN can give a metal moments that are too large, or that the real one lacks, and can choose the wrong order."], "values": {"formation_energy_eV_per_atom": -0.597, "energy_above_hull_meV_per_atom": 8, "cohesive_energy_eV_per_atom": 4.78, "band_gap_eV": 0.0, "states_at_fermi_level_per_eV_per_atom": 0.21, "unenhanced_sommerfeld_coefficient_mJ_per_K2_per_mol_of_atoms": 0.5, "density_g_per_cm3": 8.88, "volume_Å3_per_atom": 12.51, "magnetic_order": "ferromagnetic", "kind_of_order_is_decided_in_this_method": true, "net_moment_μB_per_formula_unit": 10.01, "formation_energy_with_spin_orbit_eV_per_atom": -0.593, "band_gap_with_spin_orbit_eV": 0.0, "states_at_fermi_level_with_spin_orbit_per_eV_per_atom": 0.22, "dimensions_of_bonding": 3, "is_polar": false, "nearest_neighbours_Å": {"Mn–Co": 2.49, "Mn–Ni": 2.49, "Co–Al": 2.51, "Pt–Al": 2.56}, "neighbours": {"Mn": "4 Co (2 at 2.49 and 2 at 2.58 Å), 2 Ni at 2.49 Å, 2 Pt at 2.58 Å and 5 Al (1 at 2.82 and 4 at 2.92 Å)", "Co1": "4 Mn at 2.49 Å, 4 Al at 2.51 Å, 4 Ni at 2.92 Å and 2 Pt at 2.94 Å", "Co2": "4 Al at 2.56 Å, 4 Mn at 2.58 Å, 4 Pt at 2.92 Å and 2 Ni at 2.94 Å", "Ni": "4 Mn at 2.49 Å, 4 Al at 2.51 Å and 6 Co (4 at 2.92 and 2 at 2.94 Å)", "Pt": "4 Al at 2.56 Å, 4 Mn at 2.58 Å and 6 Co (4 at 2.92 and 2 at 2.94 Å)", "Al": "4 Co (2 at 2.51 and 2 at 2.56 Å), 2 Ni at 2.51 Å, 2 Pt at 2.56 Å and 5 Mn (1 at 2.82 and 4 at 2.92 Å)"}, "lowest_mixture_of_other_formulas": [{"formula": "MnCoNiAl", "space_group": "F-43m", "share_of_atoms": 0.5, "formation_energy_eV_per_atom": -0.499, "structure_is_from": "OQMD"}, {"formula": "MnCoPtAl", "space_group": "F-43m", "share_of_atoms": 0.5, "formation_energy_eV_per_atom": -0.711, "structure_is_from": "OQMD"}], "energy_above_that_mixture_meV_per_atom": 8}, "structure": {"cell": {"a": 4.127, "c": 5.878}, "sites": [["Mn", "2g", 0, 0.5, 0.2367], ["Co", "1a", 0, 0, 0], ["Co", "1c", 0.5, 0.5, 0.5], ["Ni", "1b", 0.5, 0.5, 0], ["Pt", "1d", 0, 0, 0.5], ["Al", "2g", 0, 0.5, 0.7569]], "relaxed_in": "r²SCAN", "before_relaxation": {"source": "a calculated one from the Open Quantum Materials Database", "space_group": "P-4m2", "cell": {"a": 4.138, "c": 5.867}, "sites": [["Mn", "2g", 0, 0.5, 0.237], ["Co", "1a", 0, 0, 0], ["Co", "1c", 0.5, 0.5, 0.5], ["Ni", "1b", 0.5, 0.5, 0], ["Pt", "1d", 0, 0, 0.5], ["Al", "2g", 0, 0.5, 0.7585]]}}, "notes_on_the_results": {"notes": ["The formation energy is relative to antiferromagnetic δ-Mn (lower in r²SCAN than its usual form), ferromagnetic fcc Co (lower in r²SCAN than its usual form), ferromagnetic fcc Ni, fcc Pt and fcc Al."]}, "run_times": {"relaxation_and_ground_state": ["The learned potential PET-OMat, first guess at the structure, which DFT may not use (8 atoms): 12 s on 4 vCPUs (AMD EPYC).", "r²SCAN single point, 10 runs (8 atoms, spin-polarised): from 11 s (96 k-points) to 82 s (490 k-points, light settings) on 4 vCPUs (AMD EPYC), summing to 5.3 min.", "r²SCAN single point, 7 runs (16 atoms, spin-polarised): from 16 s (256 k-points, light settings) to 68 s (245 k-points, light settings) on 16 vCPUs, summing to 3.3 min.", "r²SCAN relaxation, 2 runs (spin-polarised, 5 steps): 14 s (8 atoms, 392 k-points) and 26 s (16 atoms, 196 k-points) on 16 vCPUs (AMD EPYC).", "r²SCAN single point with band energies (8 atoms, 864 k-points, bands at 207 k-points, spin-polarised): 22 s on 16 vCPUs (AMD EPYC).", "r²SCAN single point with band energies, 2 runs (8 atoms, 864 k-points, spin-polarised): 32 s (bands at 12 k-points) and 44 s (bands at 6 k-points) on 4 vCPUs (AMD EPYC).", "r²SCAN single point with density of states (8 atoms, 245 k-points, 1,960-point k-mesh for the density of states, spin-polarised): 16 s on 16 vCPUs (AMD EPYC).", "r²SCAN+SOC single point with density of states (8 atoms, 245 k-points, 1,960-point k-mesh for the density of states): 32 s on 16 vCPUs (AMD EPYC).", "Together these used 1.8 vCPU-hours."]}}